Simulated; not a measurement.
{"formula": "Pr3Au3Bi4", "space_group": "I-43d", "property": "electric field gradients and quadrupole couplings", "method": {"name": "r²SCAN+rVV10", "program": "our DFT code", "known_error": "These runs use's own PAW data, which differ from the ground state's."}, "notes": ["Spin–orbit coupling is left out, which can move the gradients at and beside Au and Bi. In our tests it moved some heavy elements' by next to nothing, and Bi's in Bi₂Se₃ by over half.", "Any hyperfine field from the 4f moments of Pr is left out.", "The remaining notes are on the crystal's structure and ground state.", "Pr is calculated as trivalent, with its 4f electrons held in the core, so their moment and levels are left out. Its PAW file is pslibrary's, regenerated with an added f projector that was set by agreement with VASP.", "The ground state leaves out spin–orbit coupling, which may narrow or close its gap.", "Without spin–orbit coupling, the gap in r²SCAN+rVV10 of a compound of Pb, Bi or Po can be far wider than the real one, as it is in PbTe and Bi₂Te₃."], "caution": "The crystal's structure or ground state is in some doubt; see the notes after the results.", "values": {"sites": {"Pr": {"Vzz_1e21_V_per_m2": null}, "Au": {"Vzz_1e21_V_per_m2": -1.44, "asymmetry": 0.0, "isotope": "197Au", "quadrupole_coupling_size_MHz": 19.1, "highest_NQR_line_MHz": 9.55}, "Bi": {"Vzz_1e21_V_per_m2": -46.6, "asymmetry": 0.0, "Vzz_axis": "along ⟨111⟩", "isotope": "209Bi", "quadrupole_coupling_size_MHz": 475, "highest_NQR_line_MHz": 79.2}}}, "structure": {"cell": {"a": 10.26}, "sites": [["Pr", "12a", 0.375, 0, 0.25], ["Au", "12b", 0.875, 0, 0.25], ["Bi", "16c", 0.0881, 0.0881, 0.0881]], "relaxed_in": "r²SCAN+rVV10", "starting_structure": "a calculated one from the Materials Project"}, "ground_state": {"method": "r²SCAN+rVV10", "program": "our DFT code", "energy_above_hull_meV_per_atom": 0, "magnetic_order_without_4f_moments": "none"}, "notes_on_the_results": {"notes": ["The gradients are for atoms at rest. Vzz is the tensor's principal value of largest size. A coupling is the size of eQVzz/h, for the isotope's tabulated quadrupole moment Q (Stone, IAEA, INDC(NDS)-0833, 2021, and for Bi arXiv:2503.19488).", "In 10²¹ V/m², Vzz comes out as +4.73 (asymmetry 0.00) at Pr. That isn't given as a value, since the 4f electrons are frozen as a round shell, which leaves out their own gradient.", "Among the atoms of Bi, Vzz lies along 4 different directions.", "By Löwdin's projections in our DFT code, Bi's p orbital along the axis of Vzz holds 1.35 electrons, and the two across it 1.17 each on average. These counts move charge from anions to cations, so they compare only between sites with like neighbours, and to about 0.03 electron. In our tests an imbalance of under 0.2 electron followed the gradient poorly.", "The gradient at Au is less sure than the known error says. Those of linear gold(I) were 11 to 38% too small, and those of square-planar gold(III) up to 1.9 mm/s off, most of all where the measured one is near zero.", "The remaining notes are on the crystal's structure and ground state.", "A further run in VASP shows that spin–orbit coupling may open, close or invert a gap in the ground state."]}, "run_times": {"this_property": ["Our DFT code, r²SCAN+rVV10 single point with electric field gradients (20 atoms, 5×5×5 k-mesh): 77 s on 4 vCPUs (Intel Xeon).", "Our DFT code, r²SCAN+rVV10 single point (20 atoms, 5×5×5 k-mesh): 84 s on 4 vCPUs (AMD EPYC).", "Together these used 11 vCPU-minutes."]}}